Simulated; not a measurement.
{"formula": "CsTaB2O6", "space_group": "Pmn2_1", "property": "point defect", "of": {"defect": "interstitial O"}, "method": {"name": "r²SCAN supercell at one k-point, searched from several starting structures in PBEsol, corrected for its size, and set against HSE06's band edges", "program": "VASP 6.6.1, with our DFT code for the band edges and the permittivity, and pydefect 0.10.1 for the correction"}, "notes": ["Charges from +2 to −2 were calculated, in a supercell of 80 atoms whose images lie 10.9 Å apart. There, at one mean-value k-point, away from Γ, VASP relaxed 17 defect structures with PBEsol, and then, with r²SCAN, the best at each charge that the defect held. A relaxation stops, often at its first step in the second functional, once it is predicted to gain under 4 meV more in the first or 8 meV in the second, and that gain is counted. One that runs out of steps may have up to 50 meV left. The size correction (after Kumagai and Oba) uses a static permittivity of 10 to 22 by axis.", "The remaining notes are on the crystal's structure and ground state.", "In a wide-gap oxide of Ti, V, Nb, Ta, Mo or W, the gap in r²SCAN is typically 0 to 15% below the measured edge of absorption, by our tests."], "caution": "Some of these results are doubtful; see the notes after them.", "values": {"host_band_gap_eV": 4.94, "stable_charges": [2, 1, 0, -2], "transition_levels": [{"charges": "+2/+1", "above_valence_band_eV": 0.63, "below_conduction_band_eV": 4.31}, {"charges": "+1/0", "above_valence_band_eV": 1.51, "below_conduction_band_eV": 3.42}, {"charges": "0/-2", "above_valence_band_eV": 2.1, "below_conduction_band_eV": 2.83}], "formation_energy_with_fermi_level_at_valence_band_top_eV": {"+2": 0.11, "+1": 0.74, "0": 2.25, "-1": 4.53, "-2": 6.46}, "formation_energy_with_fermi_level_in_mid_gap_eV": 1.52, "growth_for_these_energies": {"favours_the_defect": "most", "chemical_potentials_from_elements_at_0_K_eV": {"O": -1.1}, "in_equilibrium_with": ["O₂ gas at 1000 K and 1 bar"]}, "opposite_growth": {"chemical_potentials_from_elements_at_0_K_eV": {"O": -4.09}, "in_equilibrium_with": ["solid Cs₃Ta₅O₁₄ from the Materials Project", "solid TaB from the Materials Project", "solid Cs₂B₄O₇ (structure by analogy)"], "adds_to_formation_energy_eV": 2.99}, "unpaired_electrons": {"+2": 2, "+1": 1, "0": 0, "-2": 0}}, "structure": {"cell": {"a": 7.606, "b": 3.91, "c": 9.834}, "sites": [["Cs", "2a", 0, -0.0164, 0], ["Ta", "2a", 0, 0.5592, 0.3852], ["B", "4b", 0.1626, 0.4938, 0.6741], ["O", "2a", 0, 0.0382, 0.3827], ["O", "2a", 0, 0.4806, 0.7402], ["O", "4b", 0.1756, 0.5334, 0.5378], ["O", "4b", 0.1914, 0.5368, 0.2517]], "relaxed_in": "r²SCAN", "starting_structure": "a measured one from the Crystallography Open Database"}, "ground_state": {"method": "r²SCAN", "program": "our DFT code", "energy_above_hull_meV_per_atom": 0, "magnetic_order": "none"}, "notes_on_the_results": {"notes": ["Aligned by the mean electrostatic potential, HSE06's valence-band top lies 0.74 eV below r²SCAN's, and its conduction-band bottom 0.24 eV above r²SCAN's, whose gap is 3.95 eV with the supercell's settings. These values leave out spin–orbit coupling, which narrows the ground state's gap by 0.05 eV. Unless it is said below, a deep level stays put while those edges move, so its depth changes by that edge's shift.", "The level (0/−2) takes more than one electron at once (negative U), and there the charge −1 lies 0.17 eV higher.", "At a charge of −2, it has 2 B at 1.42 Å. At a charge of 0, it has 1 O at 1.49 Å, and one O atom has moved 0.8 Å away from it. At a charge of +1, with one unpaired electron and 94% of the atoms' spin on two O, it has 1 O at 1.33 Å, and 2 O atoms have moved 0.7 to 0.9 Å off their sites. At a charge of +2, with two unpaired electrons and 84% of the atoms' spin on two O, it has 1 O at 1.24 Å, and 2 O atoms have moved 0.7 to 0.8 Å off their sites.", "From its element at 0 K, whatever else that would form, it costs 1.10 eV less.", "At a charge of 0 the defect can capture an electron from the conduction-band bottom, which frees 2.66 eV. Its luminescence isn't settled, since with the atoms held the charge of −1 didn't stay on the defect, so these numbers are only for information. The atoms then rearrange, by 23.1 amu^½ Å in mass-weighted distance, and give 2.96 eV to phonons, which is more than that, so it gives off no light. Of that relaxation, 0.18 eV is the correction for the cell's size, mostly for the ions' polarisation beyond it. The motion and its forces are only those within the cell. An atom moves by 1.5 Å or more, so that distance is too long if a like site lies nearer. By the forces that set off that motion, the phonons' mean energy is 15 meV, and so the Huang–Rhys factor is 195. The two states' parabolas cross 0.01 eV up, which is the classical barrier to capture without light. Any error in HSE06's gap passes into these energies. This capture is at the level (0/−1), 2.27 eV above the valence-band top and 2.66 eV below the conduction-band bottom. That isn't among the levels above, since the state at a charge of −1 misses being stable by 0.17 eV where it comes nearest. In that state, with one unpaired electron and 48% of the atoms' spin on one O, it has 2 B at 1.50 Å.", "O₂ is taken as no richer than at 1000 K and 1 bar, and all else is at 0 K. With the Fermi level less than 1.71 eV below the conduction-band bottom its energy is below zero, so it would form until it had pushed the Fermi level back.", "The level (+2/+1) lies inside r²SCAN's own valence band, and would leave the gap if it moved with that edge to HSE06's. By this method, the last hole at a charge of +2 is bound hardly more deeply, if at all, than one that traps itself in the perfect crystal, which gains 1.06 eV with its self-interaction avoided. So it may belong or pass to the host, and that charge may not be stable. Each charge's spin was chosen at a k-point that splits degenerate levels, and in PBEsol unless another came close there, so a higher one may be the true one. Only its likeliest places were calculated, so a lower one may have been missed. Only the nearest neighbours are listed, so longer bonds may be left out. In such a compound of Ta, HSE06's gap may be too wide as well as too narrow, and the levels' depths err with it. The edges' error also passes into the formation energies of charged states, and of those with a shallow or localised carrier."], "on_the_method": {"known_error": "This sort of defect wasn't checked systematically, but donors' levels deeper than 0.1 eV were 0.4 eV from measured ones on average, and anion vacancies' 0.6 eV; formation energies were 0.5 eV off for Schottky and Frenkel pairs, nearly all in halides, and a like calculation of neutral oxygen vacancies was 0.8 eV off."}}, "run_times": {"this_property": ["Our DFT code, r²SCAN single point (20 atoms, 36 k-points): 14 s on 4 vCPUs (AMD EPYC).", "Our DFT code, HSE06 single point with band energies (20 atoms, 20 k-points, bands at 3 k-points): 68 s on 16 vCPUs (AMD EPYC).", "Our DFT code, r²SCAN single point with band energies (20 atoms, 72 k-points, bands at 4 k-points): 21 s on 4 vCPUs (AMD EPYC).", "Our DFT code, r²SCAN DFPT Γ-point phonons, permittivity and Born charges with their ground state (20 atoms, 36 k-points, further k-points of its own for the field's response): 64 s on 16 vCPUs (AMD EPYC).", "pydefect, finite-size charge corrections, 18 runs: 2 to 3 s each on 4 vCPUs, summing to 46 s.", "Its runs, timed or not, include those on the perfect crystal, and any on an element, but not those behind its hull of competing phases."]}}